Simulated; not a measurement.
{"formula": "Y2MgNi", "space_group": "P4/mmm", "property": "orbital make-up of the electronic states", "method": {"name": "r²SCAN, with Löwdin's projections of the states", "program": "our DFT code", "known_error": "In our tests on 61 crystals, our DFT code and VASP agreed within 0.05 eV on a centre and 1 point on a share nine times in ten, but another choice of orbitals often changes a share by 10 to 60% of itself, and typically moves a centre by 0.1 eV, or by 0.3 for an early metal's d and 0.7 for a metal's p."}, "notes": ["Our DFT code projects the states on free atoms' orbitals, made orthogonal by Löwdin's method, and our own script averages over energy, so counts and shares are approximate.", "A shell's centre is the mean energy of the middle 80% of its filled states, over all its element's atoms, and its marks are the means around their 10% and 90% points. Its count includes its share of the bonds, so a formally empty shell has one too.", "Energies are from the Fermi level, and states are counted down to −12 eV, or −17 for Y 4d. A shell may have gaps between its marks, so its centre is a mean and needn't be a level. Weight in a distant band can pull a mark far out, and the centre too.", "Densities of states are of both spins, and are converged to about 5%, except beside narrow peaks and in dips. Those at the Fermi level are averaged over about 0.1 eV, so beside a steep edge they take in its tail.", "The rest of the states lies in shells that aren't named, such as most elements' outer s, or in no orbital, as between the atoms. Most metals' empty p shells aren't projected on, so their neighbours' counts and shares take in part of that weight.", "The d shell of Y is wide enough to take in part of the neighbours' states, so its weight in the filled states and at the Fermi level can be too high."], "values": {"filled_shells": {"Y 4d": {"electrons_per_atom": 2.3, "centre_eV": -1.75, "lower_mark_eV": -3.4, "upper_mark_eV": -0.3}, "Ni 3d": {"electrons_per_atom": 8.9, "centre_eV": -1.86, "lower_mark_eV": -2.4, "upper_mark_eV": -1.0}}, "states_at_the_fermi_level_per_eV_per_atom": 0.67, "mean_states_per_eV_per_atom_in_ranges_from_the_fermi_level": {"−1.5 to 0 eV": 0.73, "−0.3 to 0 eV": 0.66, "0 to 0.3 eV": 0.7, "0 to 1.5 eV": 0.91}, "shares_at_the_fermi_level_percent": {"Y 4d": 55, "Ni 3d": 19, "the rest": 26}, "states_at_the_fermi_level_per_eV_per_atom_of_its_element": {"Y 4d": 0.74, "Ni 3d": 0.51}}, "structure": {"cell": {"a": 3.45, "c": 7.887}, "sites": [["Y", "2g", 0, 0, 0.2967], ["Mg", "1c", 0.5, 0.5, 0], ["Ni", "1d", 0.5, 0.5, 0.5]], "relaxed_in": "r²SCAN", "starting_structure": "a calculated one from the Alexandria database"}, "ground_state": {"method": "r²SCAN", "program": "our DFT code", "energy_above_hull_meV_per_atom": 34, "magnetic_order": "none"}, "notes_on_the_results": {"notes": ["Within 1.5 eV of the Fermi level the density of states, per eV and atom and averaged over about 0.1 eV, is highest (1.35) at +0.95 eV. Within 1.5 eV of the Fermi level it is lowest (0.42) at −1.15 eV."]}, "run_times": {"this_property": ["Our DFT code, r²SCAN single point with density of states (4 atoms, 500 k-points, 3,249-point k-mesh for the density of states): 22 s on 4 vCPUs (AMD EPYC)."]}}